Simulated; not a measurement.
{"formula": "Lu2CrH6", "space_group": "Fm-3m", "property": "orbital make-up of the electronic states", "method": {"name": "r²SCAN, with Löwdin's projections of the states", "program": "our DFT code", "known_error": "In our tests on 61 crystals, our DFT code and VASP agreed within 0.05 eV on a centre and 1 point on a share nine times in ten, but another choice of orbitals often changes a share by 10 to 60% of itself, and typically moves a centre by 0.1 eV, or by 0.3 for an early metal's d and 0.7 for a metal's p."}, "notes": ["Our DFT code projects the states on free atoms' orbitals, made orthogonal by Löwdin's method, and our own script averages over energy, so counts and shares are approximate.", "A shell's centre is the mean energy of the middle 80% of its filled states, over all its element's atoms, and its marks are the means around their 10% and 90% points. Its count includes its share of the bonds, so a formally empty shell has one too.", "Energies are from the valence-band top, and states are counted down to −12 eV, or −17 for Lu 5d and Cr 3d. A shell may have gaps between its marks, so its centre is a mean and needn't be a level. Weight in a distant band can pull a mark far out, and the centre too.", "The shares of the highest filled and the lowest empty state are means over any states that are degenerate with them. Those within 0.3 eV can differ, since a flatter band nearby can outweigh that state.", "The rest of the states lies in shells that aren't named, such as most elements' outer s, or in no orbital, as between the atoms. Most metals' empty p shells aren't projected on, so their neighbours' counts and shares take in part of that weight.", "The d shell of Lu is wide enough to take in part of the neighbours' states, so its weight in the filled states can be too high.", "r²SCAN puts Lu's filled 4f levels too high, so their centre is too shallow.", "These states are calculated without spin–orbit coupling, which would split Lu 4f.", "The remaining notes are on the crystal's structure and ground state.", "r²SCAN puts the magnetic metals Cr, Fe and Co too low in energy beside many of their compounds, so this crystal's energy above the hull may be too high."], "structure": {"cell": {"a": 6.793}, "sites": [["Lu", "8c", 0.25, 0.25, 0.25], ["Cr", "4a", 0, 0, 0], ["H", "24e", 0.2501, 0, 0]], "relaxed_in": "r²SCAN", "starting_structure": "a calculated one from the Alexandria database"}, "values": {"filled_shells": {"Lu 5d": {"electrons_per_atom": 2.0, "centre_eV": -3.74, "lower_mark_eV": -6.4, "upper_mark_eV": -0.2}, "Lu 4f": {"electrons_per_atom": 14.0, "centre_eV": -4.62, "lower_mark_eV": -4.8, "upper_mark_eV": -4.4}, "Cr 3d": {"electrons_per_atom": 5.7, "centre_eV": -0.93, "lower_mark_eV": -4.7, "upper_mark_eV": -0.1}, "H 1s": {"electrons_per_atom": 1.1, "centre_eV": -4.99, "lower_mark_eV": -7.4, "upper_mark_eV": -3.3}}, "shares_within_0.3_eV_of_the_valence_band_top_percent": {"Cr 3d": 80, "Lu 5d": 16, "H 1s": 1, "the rest": 3}, "shares_within_0.3_eV_of_the_conduction_band_bottom_percent": {"Lu 5d": 95, "Cr 3d": 5}, "shares_of_the_highest_filled_state_percent": {"Cr 3d": 82, "Lu 5d": 17, "the rest": 1}, "shares_of_the_lowest_empty_state_percent": {"Lu 5d": 100}}, "ground_state": {"method": "r²SCAN", "program": "our DFT code", "energy_above_hull_meV_per_atom": 69, "magnetic_order": "none"}, "notes_on_the_results": {"notes": ["The remaining notes are on the crystal's structure and ground state.", "At its size, the gap in r²SCAN is typically 20 to 40% too narrow, by our tests, and can be under half the real one."]}, "run_times": {"this_property": ["Our DFT code, r²SCAN single point with density of states (9 atoms, 8×8×8 k-mesh, 14×14×14 k-mesh for the density of states): 24 s on 4 vCPUs (Intel Xeon)."]}}